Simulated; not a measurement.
{"formula": "MgMnSe2", "space_group": "R-3m", "property": "effective masses", "method": {"name": "r²SCAN without spin–orbit coupling or phonons, as the bare bands' conductivity masses, averaged over each edge's carriers at 300 K", "program": "The DFT code and BoltzTraP2 26.3.1", "known_error": "We have no test on magnets, whose masses depend strongly on the functional."}, "notes": ["A carrier's mass is the harmonic mean over directions.", "The distance to the next band is the least at one k-point, among the states within 0.1 eV of the edge.", "The masses are averaged over magnetic domains.", "The moments are held in their order, which a real crystal may have lost at 300 K. Another order, even of nearly the same energy, can halve or double a heavy mass.", "The magnetic cell is 4 times as large as the crystal's primitive cell. That folds the bands, so the next band can be the same one, brought from another wavevector.", "The remaining notes are on the crystal's structure and ground state.", "r²SCAN can choose the wrong magnetic order, or give one to a crystal that really has none."], "caution": "The crystal's structure or ground state is in some doubt; see the notes after the results.", "structure": {"cell": {"a": 3.865, "c": 18.921}, "sites": [["Mg", "3a", 0, 0, 0], ["Mn", "3b", 0, 0, 0.5], ["Se", "6c", 0, 0, 0.2495]], "relaxed_in": "r²SCAN", "starting_structure": "a calculated one from the Alexandria database"}, "values": {"electron_mass_mₑ": 0.36, "electron_masses_by_direction_mₑ": {"in the ab plane": 0.35, "along c": 0.38}, "electron_density_of_states_mass_mₑ": 0.53, "effective_density_of_conduction_states_at_300_K_per_cm3": 9.7e+18, "distance_to_the_next_conduction_band_of_its_spin_eV": 0.0, "hole_mass_mₑ": 0.9, "hole_masses_by_direction_mₑ": {"in the ab plane": 0.92, "along c": 0.87}, "hole_density_of_states_mass_mₑ": 3.4, "effective_density_of_valence_states_at_300_K_per_cm3": 1.6e+20, "distance_to_the_next_valence_band_of_its_spin_eV": 0.0}, "ground_state": {"method": "r²SCAN", "program": "dft", "energy_above_hull_meV_per_atom": 37, "magnetic_order": "antiferromagnetic"}, "notes_on_the_results": {"notes": ["The remaining notes are on the crystal's structure and ground state.", "Another structure of this formula, one built by analogy with a form of MgZnSe₂, in space group Pna2_1, lies 31 meV per atom below the crystal.", "A non-collinear magnetic order, of which none was calculated, is likely to be lower.", "Without a U, the gap in r²SCAN of a compound with moments on an open d shell can be several times too narrow."]}, "run_times": {"this_property": ["r²SCAN single point with band energies, 7 runs (16 atoms, 128 k-points, spin-polarised): from 16 s (bands at 60 k-points) to 2.7 min (bands at 320 k-points) on 16 vCPUs, summing to 7.5 min.", "BoltzTraP2, band interpolation and Boltzmann transport (16 atoms, 18 bands, 647 irreducible k-points): 36 s on 4 vCPUs (Intel Xeon).", "Together these used 2.0 vCPU-hours."]}}